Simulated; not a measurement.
{"formula": "V8Cr2Mn", "space_group": "C2/m", "property": "relaxed structure and formation energy", "method": {"name": "r²SCAN", "program": "dft", "known_error": "On magnetic metals in our tests, it missed measured formation enthalpies by 0.08 eV per atom and volumes by 2% on average. Its competing phases and elements may have used any of our builds. Put on one zero, their energies agreed within 0.13 meV per atom in nine of ten, but about one magnetic run in fifty ended in another state."}, "notes": ["A learned potential took the relaxation's first steps, and DFT finished it. No distortion of lower symmetry was looked for, except any that an order of spins or orbitals brings, so the crystal may be unstable against one.", "The hull is built from a list of measured and predicted phases of these elements, in the same method. Most of those were relaxed by a learned potential and then loosely by DFT, which in a few left the potential's cell as it was.", "In our tests the cohesive energies of 22 transition metals missed by 0.4 eV per atom on average, and a compound carries its elements' errors in proportion.", "The states at the Fermi level are averaged over about 0.1 eV.", "A label such as V1 counts that element's sites, in the structure's order.", "The formation energy is relative to bcc V, antiferromagnetic bcc Cr and antiferromagnetic δ-Mn (lower in r²SCAN than its usual form).", "r²SCAN puts the magnetic metals Cr, Fe and Co too low in energy beside many of their compounds, so one that has been made can seem unstable, most of all where that element is among its competing phases. In our tests, the formation energies of CoSb, Co₂P, Zr₂Co, HfCo₂, FeGe, FeSi and Cr₃Si lay about 0.1 to 0.2 eV per atom above measured ones, but those of Pt's alloys with Cr or Fe (CrPt₃, FePt, FePt₃ and Fe₃Pt) lay about as far below.", "r²SCAN can give a metal moments that are too large, or that the real one lacks, and can choose the wrong order."], "structure": {"cell": {"a": 13.691, "b": 4.17, "c": 4.865, "beta": 90.36}, "sites": [["V", "4i", 0.0894, 0, 0.4429], ["V", "4i", 0.1801, 0, 0.9119], ["V", "4i", 0.3626, 0, 0.8091], ["V", "4i", 0.4544, 0, 0.2637], ["Cr", "4i", 0.273, 0, 0.3681], ["Mn", "2a", 0, 0, 0]], "relaxed_in": "r²SCAN", "before_relaxation": {"source": "a calculated one from the Alexandria database", "space_group": "C2/m", "cell": {"a": 13.803, "b": 4.173, "c": 4.862, "beta": 90.72}, "sites": [["V", "4i", 0.0908, 0, 0.4451], ["V", "4i", 0.1813, 0, 0.9112], ["V", "4i", 0.3621, 0, 0.809], ["V", "4i", 0.4536, 0, 0.2655], ["Cr", "4i", 0.2728, 0, 0.3689], ["Mn", "2a", 0, 0, 0]]}}, "values": {"formation_energy_eV_per_atom": -0.006, "energy_above_hull_meV_per_atom": 35, "cohesive_energy_eV_per_atom": 4.33, "band_gap_eV": 0.0, "states_at_fermi_level_per_eV_per_atom": 1.05, "unenhanced_sommerfeld_coefficient_mJ_per_K2_per_mol_of_atoms": 2.47, "density_g_per_cm3": 6.77, "volume_Å3_per_atom": 12.62, "magnetic_order": "antiferromagnetic", "kind_of_order_is_decided_in_this_method": true, "net_moment_μB_per_formula_unit": 0.0, "dimensions_of_bonding": 3, "is_polar": false, "nearest_neighbours_Å": {"V–Cr": 2.46, "V–Mn": 2.47}, "neighbours": {"V1": "2 Mn at 2.47 and 2.98 Å, 9 V at 2.51 to 2.92 Å and 3 Cr (1 at 2.54 and 2 at 2.95 Å)", "V2": "1 Mn at 2.51 Å, 9 V at 2.55 to 2.95 Å and 4 Cr (1 at 2.55, 2 at 2.57 and 1 at 2.94 Å)", "V3": "4 Cr (1 at 2.46, 2 at 2.92 and 1 at 2.99 Å), 8 V (7 at 2.51 to 2.56 and 1 at 2.94 Å) and 2 Mn at 2.95 Å", "V4": "2 Mn at 2.53 Å, 11 V at 2.53 to 2.94 Å and 1 Cr at 2.54 Å", "Cr": "12 V (6 at 2.46 to 2.57 and 6 at 2.92 to 2.99 Å) and 2 Cr at 2.53 Å", "Mn": "14 V (8 at 2.47 to 2.53 and 6 at 2.95 to 2.98 Å)"}, "lowest_mixture_of_other_formulas": [{"formula": "V", "share_of_atoms": 0.636}, {"formula": "VMn", "space_group": "Pm-3m", "share_of_atoms": 0.182, "formation_energy_eV_per_atom": -0.224, "structure_is_from": "the Materials Project"}, {"formula": "Cr", "share_of_atoms": 0.182}], "energy_above_that_mixture_meV_per_atom": 35}, "notes_on_the_results": {"notes": ["Another structure of this formula, one from Alexandria in space group C2/m too but with its atoms arranged differently, lies 19 meV per atom below the crystal. That structure has a formation energy of −0.025 eV per atom and 12.7 Å³ per atom, and is listed with 11 atoms in its primitive cell. On its own mesh of k-points, that structure's gap is zero in r²SCAN."]}, "run_times": {"relaxation_and_ground_state": ["The learned potential PET-OMat, first guess at the structure, which DFT may not use (11 atoms): 8 s on 4 vCPUs (Intel Xeon).", "r²SCAN single point, 4 runs (11 atoms): from 20 s (240 k-points, light settings) to 52 s (72 k-points, spin-polarised) on 4 vCPUs (Intel Xeon), summing to 2.2 min.", "r²SCAN single point, 24 runs: from 7 s (11 atoms, 216 k-points, spin-polarised, light settings) to 2.0 min (22 atoms, 375 k-points, spin-polarised) on 16 vCPUs, summing to 13 min.", "r²SCAN relaxation, 10 runs: from 26 s (11 atoms, 270 k-points, 8 steps) to 2.8 min (11 atoms, 240 k-points, spin-polarised, 14 steps) on 16 vCPUs, summing to 13 min.", "r²SCAN single point (11 atoms, 216 k-points, spin-polarised, light settings): 3.4 min on 16 vCPUs (Intel Xeon).", "r²SCAN single point with band energies (22 atoms, 375 k-points, bands at 241 k-points, spin-polarised): 3.0 min on 16 vCPUs (Intel Xeon).", "Together these used 8.8 vCPU-hours."]}}